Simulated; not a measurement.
{"formula": "Li2MnRuO6", "space_group": "C2", "property": "Mössbauer parameters", "of": {"nucleus": "99Ru"}, "method": {"name": "r²SCAN", "program": "dft", "known_error": "In our tests its isomer shifts missed 11 measured ones by 0.06 mm/s on average, of a range of 1.9."}, "notes": ["The parameters are for atoms at rest. Velocities are for the γ ray of 89.4 keV. They are calculated without the U, on the structure and in the magnetic order that r²SCAN+U gave. The coupling is eQVzz, for the excited level's tabulated quadrupole moment Q of +231 mb (Stone, IAEA, INDC(NDS)-0833, 2021).", "The hyperfine field rests on the calculated magnetic order, leaves out its orbital and dipolar parts, which can be as large, and isn't given as a value. In our tests on two oxides, with parallel spins, it was 0.9 and 2.9 times the measured one.", "The isomer shift is against Ru metal, from the density at the nucleus by a straight line that is fitted to the measured shifts of 11 sites. Four of those are complex ions, which we calculated in salts of our own choice. We haven't compared this nucleus's calculated couplings with measured ones.", "The gradients are those of the magnetic state, whose order, uneven filling of the orbitals or slight distortion can give a site a gradient or an asymmetry that the structure's symmetry forbids.", "The gradient at Ru depends on how its open d shell is filled, which spin–orbit coupling, left out here, can change. In our tests on four salts of Fe with nearly degenerate d orbitals, the splittings were mostly 1.6 to 3 times too large.", "The remaining notes are on the crystal's structure and ground state.", "r²SCAN+U can choose the wrong magnetic order, or give one to a crystal that really has none."], "caution": "The crystal's structure or ground state is in some doubt; see the notes after the results.", "structure": {"cell": {"a": 4.838, "b": 9.02, "c": 4.925, "beta": 104.68}, "sites": [["Li", "2a", 0, 0, 0], ["Li", "2a", 0, 0.3036, 0], ["Mn", "2b", 0, 0.4822, 0.5], ["Ru", "2b", 0, 0.8, 0.5], ["O", "4c", 0.2008, 0.6421, 0.7166], ["O", "4c", 0.2479, 0.4479, 0.2701], ["O", "4c", 0.2482, 0.8449, 0.2742]], "relaxed_in": "r²SCAN+U (U = 1.7 eV on Mn)", "starting_structure": "a calculated one from the Open Quantum Materials Database"}, "values": {"sites": {"Ru": {"isomer_shift_mm_per_s": 0.28, "quadrupole_coupling_mm_per_s": -0.84, "Vzz_1e21_V_per_m2": -10.8, "asymmetry": 0.07, "Vzz_axis": "at 88° to its shortest bond (to O)", "contact_hyperfine_field_T": null}}}, "ground_state": {"method": "r²SCAN+U", "program": "dft", "energy_above_hull_meV_per_atom": 79, "magnetic_order": "antiferromagnetic"}, "notes_on_the_results": {"notes": ["At Ru the calculation gives a contact hyperfine field of size 39.8 T.", "By Löwdin's projections, Ru's d orbitals hold 5.91 electrons, and dxy + dx²−y² − (dxz + dyz)/2 − dz² is −0.26, with z along the axis of Vzz. These counts move charge from anions to cations, so they compare only between sites with like neighbours, and to about 0.03 electron. A positive imbalance makes Vzz more positive, but uneven p orbitals, which aren't counted, often outweigh it.", "The remaining notes are on the crystal's structure and ground state.", "The electrons with a U may settle in several states, and this is the lowest that a search found in this cell.", "The crystal has moments on Ru, which has no U, and in our tests on such compounds the gap in r²SCAN+U was typically a third of HSE06's.", "The ground state leaves out spin–orbit coupling, which is strong on Ru, and can change or remove the moments, and with them the order and any gap."]}, "run_times": {"this_property": ["r²SCAN single point (20 atoms, 48 k-points, spin-polarised): 34 s on 4 vCPUs (AMD EPYC).", "r²SCAN single point, 2 runs (20 atoms, 216 k-points, spin-polarised): 80 s to 2.0 min each on 16 vCPUs (Intel Xeon).", "r²SCAN single point with electric field gradients (20 atoms, 216 k-points, spin-polarised): 1.7 min on 16 vCPUs (Intel Xeon).", "Together these used 83 vCPU-minutes."]}}